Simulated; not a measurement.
{"formula": "CdAs2", "space_group": "P2_1/c", "property": "orbital make-up of the electronic states", "method": {"name": "r²SCAN+rVV10, with Löwdin's projections of the states", "program": "our DFT code", "known_error": "In our tests on 61 crystals, our DFT code and VASP agreed within 0.05 eV on a centre and 1 point on a share nine times in ten, but another choice of orbitals often changes a share by 10 to 60% of itself, and typically moves a centre by 0.1 eV, or by 0.3 for an early metal's d and 0.7 for a metal's p."}, "notes": ["Our DFT code projects the states on free atoms' orbitals, made orthogonal by Löwdin's method, and our own script averages over energy, so counts and shares are approximate.", "A shell's centre is the mean energy of the middle 80% of its filled states, over all its element's atoms, and its marks are the means around their 10% and 90% points. Its count includes its share of the bonds, so a formally empty shell has one too.", "In our tests against measurement (in arXiv:1505.05245 and arXiv:2007.11150), r²SCAN put the d states of Zn and Cd 1.6 to 3.2 eV too high.", "Energies are from the valence-band top, and states are counted down to −17 eV. A shell may have gaps between its marks, so its centre is a mean and needn't be a level. Weight in a distant band can pull a mark far out, and the centre too.", "The shares of the highest filled and the lowest empty state are means over any states that are degenerate with them. Those within 0.3 eV can differ, since a flatter band nearby can outweigh that state.", "The rest of the states lies in shells that aren't named, such as most elements' outer s, or in no orbital, as between the atoms. Most metals' empty p shells aren't projected on, so their neighbours' counts and shares take in part of that weight."], "caution": "The crystal's structure or ground state is in some doubt; see the notes after the results.", "structure": {"cell": {"a": 9.915, "b": 7.981, "c": 8.391, "beta": 102.24}, "sites": [["Cd", "4e", 0.0718, 0.2465, 0.3889], ["Cd", "4e", 0.3924, 0.6008, 0.2264], ["As", "4e", 0.0872, 0.7396, 0.9001], ["As", "4e", 0.2359, 0.5162, 0.4412], ["As", "4e", 0.2476, 0.5083, 0.9283], ["As", "4e", 0.3741, 0.567, 0.7145]], "relaxed_in": "r²SCAN+rVV10", "starting_structure": "a guess, made by putting other elements into another crystal's structure, and relaxing or resizing it with learned potentials"}, "values": {"filled_shells": {"Cd 4d": {"electrons_per_atom": 10.0, "centre_eV": -8.92, "lower_mark_eV": -9.4, "upper_mark_eV": -8.5}, "As 4s": {"electrons_per_atom": 1.7, "centre_eV": -11.22, "lower_mark_eV": -13.8, "upper_mark_eV": -5.8}, "As 4p": {"electrons_per_atom": 3.7, "centre_eV": -3.31, "lower_mark_eV": -7.9, "upper_mark_eV": -1.1}}, "shares_within_0.3_eV_of_the_valence_band_top_percent": {"As 4p": 87, "As 4s": 3, "Cd 4d": 3, "the rest": 8}, "shares_within_0.3_eV_of_the_conduction_band_bottom_percent": {"As 4p": 55, "As 4s": 22, "Cd 4d": 1, "the rest": 22}, "shares_of_the_highest_filled_state_percent": {"As 4p": 86, "Cd 4d": 3, "As 4s": 2, "the rest": 9}, "shares_of_the_lowest_empty_state_percent": {"As 4p": 54, "As 4s": 24, "Cd 4d": 1, "the rest": 21}}, "ground_state": {"method": "r²SCAN+rVV10", "program": "our DFT code", "energy_above_hull_meV_per_atom": 24, "magnetic_order": "none"}, "notes_on_the_results": {"notes": ["The remaining notes are on the crystal's structure and ground state.", "The crystal lies 24 meV per atom above another structure of this formula, one from the Materials Project in space group I4_122.", "In r²SCAN+rVV10, a gap as narrow as this crystal's is often half the real one, or less."]}, "run_times": {"this_property": ["Our DFT code, r²SCAN+rVV10 single point with density of states (24 atoms, 48 k-points, 294-point k-mesh for the density of states): 1.8 min on 16 vCPUs (AMD EPYC)."]}}